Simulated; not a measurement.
{"title": "A matched pair for the selective deposition of Ru: Ru(EtCp)₂, with no inhibitor, on H-terminated SiGe and on SiOCH", "precursor": "Ru(EtCp)₂ [bis(ethylcyclopentadienyl)ruthenium]", "co-reactant": "H₂ [hydrogen]", "series": ["Selective deposition: Ru(EtCp)₂ [bis(ethylcyclopentadienyl)ruthenium], with no inhibitor, on two surfaces. The first is each member in turn, and the second is methylated amorphous SiO₂ (a model of SiOCH), with 2.8 Si–CH₃ and 1.4 OH per nm²"], "method": "Plane-wave PAW DFT, on periodic slabs. Learned potentials quenched any glass and proposed the poses and paths, and r²SCAN+rVV10 refined the lowest, so it gives the structures, bond lengths and charges. The other functionals' energies are single points on those structures, with hybrids only where the slab has a gap. A lower pose or path may exist, and only a few sorts of first reaction were searched.", "known_errors": "Such calculations failed our test of whether they predict a measured selectivity. A kinetic rule, which we fixed beforehand, turned their energies into a call of growth on one surface, on the other, or with no selectivity. It was right for 22 of 50 published cases (44%), where always saying “no selectivity” is right for 25. Of the 25 selective cases it got 6 and had 3 backwards, and it called 9 of the other 25 selective. Where all the functionals agreed it was right for 19 of 38. On 24 further cases it got 11, as does that same guess. This tests the slabs, the energies and that rule together, and says nothing of any one energy's accuracy. The simpler comparisons of rates that are given here weren't tested themselves, and neither they nor the methods' agreement should be read as a forecast of whether or where a film grows. Each surface is one small, ideal patch, which is taken to stay as it is. A rate is that of the most reactive site that was found, however scarce, so a face with few such sites can seem as reactive as one with many. Steps, grain boundaries, dirt, later reactions, the precursor's decomposition in the gas and the growth of nuclei are left out, so a ratio of first steps' rates isn't a film's selectivity. This method's transition states missed our check against measurements: r²SCAN+rVV10 put 18 of 19, mostly of small molecules on silicon and metals, lower against the gas than experiments do, and was off by 0.38 eV on average (76% of their mean size, or 3.7 decades in a rate at 250 °C), and rev-vdW-DF2 by 0.30 eV (59%). A second check judged r²SCAN+rVV10's mean errors by pass marks that we fixed beforehand. Its measurements are mostly of small molecules, and its desorptions mostly of weakly bound ones, near 200 K. The 55 free-energy barriers to desorption from metals were 22% off, mostly too high, which passes, but is no better than guessing one value for all (rev-vdW-DF2 was 30% off, mostly too low, and misses). Without Au and Ag r²SCAN+rVV10's error is 32%, which would miss. The 31 on bare oxides and graphite were 18% off, which passes (rev-vdW-DF2 was 29% off, and misses). The 20 prefactors of desorption were 1.5 decades off, mostly too high, which only just passes, but is no better than guessing one value for all. The 16 free-energy barriers to a first reaction on metals were 26% off, mostly too low, which misses (rev-vdW-DF2 was 26% off, mostly too low, and misses). The 14 free-energy barriers to a layer's decomposition on metals were 51% off, mostly too high, which misses, and is no better than guessing one value for all (rev-vdW-DF2 was 50% off, and misses). The worst was four times too high, in a perfect layer that left its fragments no free site, and 3 more layers gave no value. The 10 chances that a precursor reacts at a collision were 4.2 decades off, too high in 8, which misses, and is no better than guessing one value for all (rev-vdW-DF2 was 4.0 decades off, too high in 8, and misses). About half of those references are our estimates from the dose that saturates a face, whereas the calculation is for its best site. The 12 chances that H₂ or CH₄ reacts at a collision with a metal were 1.6 decades off, too high in 12, which passes (rev-vdW-DF2 was 1.0 decades off, too high in 10, and passes). The 43 full layers' densities were 27% off, which misses. On metals the outcome was right for 42 of 43 molecules that react on heating, and 18 of 27 that leave whole, which misses. Another 5 of its slowest cases hadn't ended. No rate was checked for a precursor of Mo, Ru or Hf, on a native oxide, or for any precursor on a layer. Our H-terminated SiGe(100) is taken to keep all its H, but a dimer's loss of H₂ costs only 1.7 eV on average in r²SCAN+rVV10. So a hot face has some bare dimers, whose reactions are left out, and can outweigh those that are given. The SiOCH slab may not be in its lowest form. ", "definitions": "Energies are electronic ones, in eV, with no zero-point term. A binding energy, a top and a reaction energy count from the surface and the molecule apart, and are negative where they lie lower. A reaction's top is its highest saddle, or what stands in for one, and its products may lie higher still. Its barrier is that top above the whole molecule's bound state, as it's given. No barrier was searched between that state and the gas or a path's start, so the desorption barrier is taken as the binding's size. A reaction's values are those of the site where its path was followed, and its product may lie lower at another. A table of the fastest reaction's rates takes each method's own fastest at each temperature. A star marks what is bound to the surface, and ·H a molecule or ligand that has taken up a hydrogen.", "rates": {"about": "Rates are by transition-state theory, from each named method's energies on r²SCAN+rVV10's structures, with a value for each temperature. The spread is the range of the methods' logarithms. rev-vdW-DF2 and optB88-vdW are close kin, so their agreement shows little. Gases are ideal, with their translation, rigid rotation, symmetry number and spin. Calculated vibrations are r²SCAN+rVV10's harmonic ones, of the whole molecule and of the surface's light atoms that it engages. A small imaginary one counts as real, and any under 50 cm⁻¹ is raised to that. Estimated vibrations come from a rule of ours, which turns a gas's rigid motions into soft vibrations and is fitted to calculated ones, so their prefactors are only typical ones. On 919 calculated states, most of them outside that fit, it misses the free energy's thermal part by 12% on average (about 13-fold in a rate at 280 °C), and by far more with bulky ligands, so it's shifted to match a like calculated state where there is one. Every site is taken to cover 0.2 nm², to match the calculated one, to ignore its neighbours and to trap each molecule that strikes it while it's empty. Desorption follows from that by detailed balance. “At once” marks a constant over kT/h, about 10¹³ s⁻¹, where this theory fails and no spread is given. A reaction's rate is how fast an unreacted site is converted for good, if that were its only reaction. A product can fall back until its by-product leaves, or until a further step uses it up, which is assumed to take a second. Only the time that a site spends unreacted is counted, so a rate can exceed that step's. The rate includes the wait for a molecule, so it can't exceed the collisions, and methods that all reach that limit may still differ on the barrier. Tunnelling, other conformers and a weakly bound molecule's free gliding are left out, so the spread isn't the whole error. These are single steps on an ideal face, and not rates of growth.", "celsius": [150, 250, 350], "pressures_Pa": {"precursor": 10, "co-reactant": 100}}, "surfaces": {"H-terminated SiGe": {"is": "Si₀.₅Ge₀.₅(100)-(2×1), with one H on each dimer atom", "note": "The alloy is one random arrangement, with each layer half Ge and every dimer Si–Ge, whereas Ge gathers at a real face.", "slab's_band_edges_from_the_vacuum_eV": {"r²SCAN+rVV10": {"highest_filled": -5.06, "lowest_empty": -3.38}, "HSE06-D3(BJ)": {"highest_filled": -5.27, "lowest_empty": -3.2}}}, "SiOCH": {"is": "methylated amorphous SiO₂ (a model of SiOCH), with 2.8 Si–CH₃ and 1.4 OH per nm²", "note": "This is one patch of 1.5 nm² of one glass, whose sites differ from each other and from other patches'. It has strained small rings, and hollows about 5 Å deep. Its methyls are all on top, where a real low-k film also has them inside, and often pores.", "slab's_band_edges_from_the_vacuum_eV": {"r²SCAN+rVV10": {"highest_filled": -7.73, "lowest_empty": -1.43}, "HSE06-D3(BJ)": {"highest_filled": -8.57, "lowest_empty": -1.24}}}}, "precursor_on_the_clean_surfaces": {"SiOCH": {"cell": "1.45 nm², 109 atoms before the gas, 1×1 k-points and 540 eV", "whole_molecule": {"held_by": "no bond or hydrogen bond, going by distances", "shortest_distances_Å": {"its C to the face's H": 2.1}, "bader_charge_of_the_bound_molecule_e": 0.03, "binding_energy_eV": {"r²SCAN+rVV10": -0.84, "rev-vdW-DF2": -0.77, "optB88-vdW": -1.1, "HSE06-D3(BJ)": -0.97, "ωB97M-V": -0.9, "spread": "0.33 eV (39%)"}, "vibrations": "calculated", "desorption": {"log10_prefactor_per_second_at_250_C": 17.3, "log10_rate_constant_per_second": {"r²SCAN+rVV10": [8.6, 10.3, 11.4], "rev-vdW-DF2": [9.3, 10.9, 11.9], "optB88-vdW": [5.5, 7.8, 9.3], "HSE06-D3(BJ)": [7.0, 9.0, 10.3], "ωB97M-V": [7.8, 9.6, 10.8], "spread": [3.8, 3.1, 2.6]}}}, "fastest_reaction_by_r²SCAN+rVV10_at_250_C": {"equation": "O–H* + Ru(EtCp)₂ → O–Ru(EtCp)* + EtCpH", "doubts": ["Some of these results are doubtful; see the notes after them."], "sort": "exchange of its EtCp with the face's O–H", "lengths_at_its_top_Å": {"O–H, parting": 1.24, "H–C, forming": 1.35, "Ru–O, forming": 2.17}, "barrier_eV": {"r²SCAN+rVV10": 2.02, "rev-vdW-DF2": 1.98, "optB88-vdW": 1.91, "HSE06-D3(BJ)": 2.21, "ωB97M-V": 2.35, "spread": "0.44 eV (22%)"}, "reaction_energy_with_the_by_product_in_the_gas_eV": {"r²SCAN+rVV10": 1.98, "rev-vdW-DF2": 1.89, "optB88-vdW": 1.57, "HSE06-D3(BJ)": 1.96, "ωB97M-V": 2.02, "spread": "0.45 eV (23%)"}, "desorption_barrier_of_the_by_product_eV": {"r²SCAN+rVV10": 1.73, "rev-vdW-DF2": 1.62, "optB88-vdW": 1.71, "HSE06-D3(BJ)": 1.57, "ωB97M-V": 1.57, "spread": "0.16 eV (9%)"}, "vibrations": "calculated", "log10_prefactor_per_second_at_250_C": 12.2, "notes_on_the_results": {"doubts": ["A stretch of its way has no located saddle, and a higher one may lie there."]}}, "log10_rate_of_the_fastest_reaction_per_site_per_second": {"r²SCAN+rVV10": [-18.6, -14.5, -11.5], "rev-vdW-DF2": [-17.8, -13.6, -10.9], "optB88-vdW": [-13.9, -10.6, -8.3], "HSE06-D3(BJ)": [-18.7, -14.3, -11.4], "ωB97M-V": [-19.5, -15.1, -12.5], "spread": [5.6, 4.5, 4.2]}}}, "co_reactant_on_what_the_precursor_leaves_at_250_C": {"SiOCH": {"the_fragment": "It's the product of O–H* + Ru(EtCp)₂ → O–Ru(EtCp)* + EtCpH. The fragment is taken as given. That first reaction has doubts of its own. An atom that is called the face's may be the fragment's.", "cell": "1.45 nm², 125 atoms before the gas, 1×1 k-points and 540 eV", "whole_molecule": {"held_by": "2 bonds between its H and the face's Ru", "shortest_distances_Å": {"its H to the face's Ru": 1.72}, "its_most_stretched_bond": "H–H, by 15%", "bader_charge_of_the_bound_molecule_e": -0.03, "binding_energy_eV": {"r²SCAN+rVV10": -0.53, "rev-vdW-DF2": -0.43, "optB88-vdW": -0.41, "HSE06-D3(BJ)": -0.53, "ωB97M-V": -0.49, "spread": "0.12 eV (23%)"}, "vibrations": "calculated", "desorption": {"log10_prefactor_per_second_at_250_C": 15.3, "log10_rate_constant_per_second": {"r²SCAN+rVV10": [10.1, 11.1, 11.8], "rev-vdW-DF2": [11.3, 12.1, 12.6], "optB88-vdW": [11.5, 12.2, 12.7], "HSE06-D3(BJ)": [10.1, 11.1, 11.8], "ωB97M-V": [10.6, 11.5, 12.1], "spread": [1.4, 1.1, 0.9]}}}, "fastest_reaction_by_r²SCAN+rVV10_at_250_C": {"equation": "Ru(EtCp)* + H₂ → RuH* + EtCpH", "doubts": ["Some of these results are doubtful; see the notes after them."], "sort": "transfer of its hydrogen to the fragment's EtCp", "lengths_at_its_top_Å": {"H–H, parting": 2.02, "H–C, forming": 1.5, "Ru–H, forming": 1.54}, "reaction_energy_with_the_by_product_in_the_gas_eV": {"r²SCAN+rVV10": 3.14, "rev-vdW-DF2": 3.48, "optB88-vdW": 3.49, "HSE06-D3(BJ)": 3.05, "ωB97M-V": 3.08, "spread": "0.44 eV (14%)"}, "the_same_with_the_product_settled_to_a_lower_form_which_the_rates_do_not_use_eV": {"r²SCAN+rVV10": 3.03, "rev-vdW-DF2": 3.35, "optB88-vdW": 3.36, "HSE06-D3(BJ)": 2.93, "ωB97M-V": 2.91, "spread": "0.45 eV (15%)"}, "desorption_barrier_of_the_by_product_eV": {"r²SCAN+rVV10": 3.23, "rev-vdW-DF2": 3.51, "optB88-vdW": 3.51, "HSE06-D3(BJ)": 3.06, "ωB97M-V": 2.91, "spread": "0.60 eV (19%)"}, "vibrations": "calculated", "log10_prefactor_per_second_at_250_C": 13.3, "notes_on_the_results": {"doubts": ["By r²SCAN+rVV10 at 250 °C its product mostly falls back, so its rate rests on the assumed further step, and would be higher if that is quicker.", "Another proposed path, which might be lower, came to nothing in DFT.", "The total spin changes on its way, and that crossing wasn't calculated."]}}, "other_reactions": [{"equation": "Ru(EtCp)* + H₂ → RuH(EtCp)* + H*, with that H on an atom that held the fragment", "doubts": ["Some of these results are doubtful; see the notes after them."], "r²SCAN+rVV10": {"reaction_energy_eV": 0.22}, "notes_on_the_results": {"doubts": ["At 250 °C its product mostly falls back.", "Its reaction energy is that of a lower form of the product, to which no way was calculated."]}}]}}, "comparison": {"about": "These are calculated steps on ideal slabs, and no forecast of whether or where a film grows, even where the methods agree. A rule that we built on such steps called 22 of 50 published cases of selective deposition rightly (44%), where always saying “no selectivity” gets 25. What follows comes from the same states as the rates above. The precursor's uptake is how often an empty site gains it for at least a second. Where the bound molecule stays that long, every collision is assumed to count, less any that a calculated saddle before that state turns back. Otherwise it's the collisions times the chance of its likeliest reaction that leaves its central atom there. It has a range where a product can fall back or carry that atom off, or where the whole molecule, if it ignored its neighbours, would fill most sites but leaves within a second, as the further step that uses that state up takes a second or no time. Where r²SCAN+rVV10 has a by-product leave within that second, its calculated exit is the further step, and gives no range.", "log10_of_the_precursor's_uptake_on_H-terminated SiGe_over_that_on_SiOCH": {"r²SCAN+rVV10": ["0.2 to 4.1", 2.7, 1.5], "rev-vdW-DF2": ["1.1 to 4.1", 2.3, 1.2], "optB88-vdW": ["-1.4 to 2.3", 1.3, 0.3], "HSE06-D3(BJ)": ["1.2 to 4.5", 3.6, 2.6], "spread": [2.6, 2.3, 2.3]}, "at_250_C": "By r²SCAN+rVV10, on H-terminated SiGe the precursor is taken up by reacting (Si–H* + Ru(EtCp)₂ → Si–Ru(EtCp)* + EtCpH), at under 10^-10 s⁻¹. On H-terminated SiGe part of that reaction's way has no calculated top, so the rate may be too high. On H-terminated SiGe that reaction may have an easier way than the one that is given, so the rate may be too low. On H-terminated SiGe every H is taken to stay, but some may leave as H₂ at this temperature, and the uptake at the freed atoms, which is left out, could be far faster and so overturn any lead of the other face's. On SiOCH the precursor is taken up by reacting (O–H* + Ru(EtCp)₂ → O–Ru(EtCp)* + EtCpH), at under 10^-10 s⁻¹. On SiOCH part of that reaction's way has no calculated top, so the rate may be too high. Its calculated uptake is at least tenfold faster on H-terminated SiGe by all 4 methods. It's under 10^-4 s⁻¹ on both by all 4 methods."}}